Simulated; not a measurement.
{"formula": "CsPbYI6", "space_group": "P312", "property": "electric field gradients and quadrupole couplings", "method": {"name": "r²SCAN+rVV10", "program": "dft", "known_error": "In our tests on 74 crystals, 83 quadrupole couplings of various elements lay typically 10% from the measured ones, and within 25% four times in five, though small ones can be far off."}, "notes": ["The gradients are for atoms at rest. Vzz is the tensor's principal value of largest size. A coupling is the size of eQVzz/h, for the isotope's tabulated quadrupole moment Q (Stone, IAEA, INDC(NDS)-0833, 2021).", "Spin–orbit coupling is left out, which can move the gradients at and beside Pb and I. In our tests it moved some heavy elements' by next to nothing, and Bi's in Bi₂Se₃ by over half.", "We haven't compared a gradient at Pb with measurement, so the known error doesn't cover it.", "The remaining notes are on the crystal's structure and ground state.", "The gap of a halide in r²SCAN+rVV10 is typically 25 to 35% too narrow, by our tests.", "With spin–orbit coupling a gap in r²SCAN+rVV10 is usually too narrow, so it needn't be nearer the real one than the gap without."], "values": {"sites": {"Cs": {"Vzz_1e21_V_per_m2": -0.37, "asymmetry": 0.0, "isotope": "133Cs", "quadrupole_coupling_size_MHz": 0.031, "highest_NQR_line_MHz": 0.007}, "Pb": {"Vzz_1e21_V_per_m2": -1.02, "asymmetry": 0.0}, "Y": {"Vzz_1e21_V_per_m2": -1.12, "asymmetry": 0.0}, "I": {"Vzz_1e21_V_per_m2": -16.2, "asymmetry": 0.47, "Vzz_axis": "at 88° to its shortest bond (to Y)", "isotope": "127I", "quadrupole_coupling_size_MHz": 269, "highest_NQR_line_MHz": 77.8}}}, "structure": {"cell": {"a": 8.143, "c": 7.832}, "sites": [["Cs", "1a", 0, 0, 0], ["Pb", "1d", "1/3", "2/3", 0.5], ["Y", "1f", "2/3", "1/3", 0.5], ["I", "6l", 0.39, 0.0168, 0.732]], "relaxed_in": "r²SCAN+rVV10", "starting_structure": "a calculated one from the Alexandria database"}, "ground_state": {"method": "r²SCAN+rVV10", "program": "dft", "energy_above_hull_meV_per_atom": 45, "magnetic_order": "none"}, "notes_on_the_results": {"notes": ["By Löwdin's projections, I's p orbital along the axis of Vzz holds 1.88 electrons, and the two across it 1.73 each on average. These counts move charge from anions to cations, so they compare only between sites with like neighbours, and to about 0.03 electron. In our tests an imbalance of under 0.2 electron followed the gradient poorly."]}, "run_times": {"this_property": ["r²SCAN+rVV10 single point with electric field gradients (9 atoms, 96 k-points): 53 s on 4 vCPUs (Intel Xeon).", "r²SCAN+rVV10 single point (9 atoms, 96 k-points): 61 s on 4 vCPUs (Intel Xeon).", "Together these used 7.6 vCPU-minutes."]}}